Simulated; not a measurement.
{"formula": "SrAgCl4", "space_group": "Pmmn", "property": "optical response and colour of a metal", "method": {"name": "r²SCAN+rVV10", "program": "dft", "known_error": "In our tests on 21 metals, its reflectance near 633 nm missed the measured one by 4 percentage points in the median, but by 19 to 28 in copper, TiN and AuAl₂, and in an earlier test by 38 in VN."}, "notes": ["The spectrum is that of independent particles, without local fields or spin–orbit coupling. The free electrons' damping isn't calculated, but taken as 0.1 eV. The transitions between bands are smeared by 0.1 eV, and their lifetimes, which would smooth peaks and dips, are left out.", "A reflectance is a flat surface's at normal incidence, and the colour is that of its mirror reflection in daylight. They and ε are means over polarisations. The film is free-standing and has that mean ε, and the sunlight is AM1.5G. The sphere is far smaller than the wavelength, and a value for a range is a mean over photon energy.", "The lowest plasmon is taken as the first energy at which ε₁ rises through zero with an ε₂ under 2, or under 5 if that zero is sharp. The strongest peak of energy loss can lie far higher."], "caution": "Some of these results are doubtful; see the notes after them.", "values": {"unscreened_plasma_energy_of_free_electrons_eV": 2.28, "least_unscreened_plasma_energy_over_polarisations_eV": 0.21, "polarisation_of_plasmon_and_onset": "along a", "lowest_plasmon_eV": 2.41, "interband_onset_eV": 0.45, "width_of_clear_window_above_plasmon_eV": 3.22, "reflectance_percent": {"450 nm": 6, "550 nm": 18, "633 nm": 26, "650 nm": 27}, "permittivity_at_633_nm": {"ε1": 0.99, "ε2": 1.8}, "interband_ε2": {"0.5 eV": 0.97, "0.75 eV": 1.3, "1 eV": 2.4, "1.25 eV": 3.1, "1.5 eV": 2.8, "2 eV": 1.7, "3 eV": 0.43, "5 eV": 0.17}, "colour_CIELAB": {"L*": 50, "a*": 9, "b*": 33, "C*": 34}, "sunlight_absorbed_by_an_opaque_piece_percent": 73, "daylight_through_a_10_nm_film_percent": 90, "width_of_hyperbolic_range_eV": 1.92, "absorption_of_a_small_sphere_in_water_um2_per_um3": {"400 to 700 nm": 12, "700 to 1350 nm": 17}, "mean_interband_ε2_from_800_to_2500_nm": 2.2}, "structure": {"origin_choice": 2, "cell": {"a": 4.806, "b": 8.638, "c": 7.419}, "sites": [["Ag", "2a", 0.25, 0.25, 0.0621], ["Sr", "2b", 0.25, 0.75, 0.5108], ["Cl", "2a", 0.25, 0.25, 0.7395], ["Cl", "2b", 0.25, 0.75, 0.9306], ["Cl", "4e", 0.25, 0.0587, 0.3355]], "relaxed_in": "r²SCAN+rVV10", "starting_structure": "a calculated one from the Alexandria database"}, "ground_state": {"method": "r²SCAN+rVV10", "program": "dft", "energy_above_hull_meV_per_atom": 46, "magnetic_order": "none"}, "notes_on_the_results": {"notes": ["The free electrons' plasma energy is 2.28 eV (3.9 along a, 0.2 along b and 0.2 along c). The plasmon is given for light polarised along a, where the crystal conducts best. With the transitions between bands, the lowest plasmon lies at 2.41 eV, where that polarisation's ε₁ rises through zero and ε₂, with the free electrons' part, is 0.62. By axis, the lowest plasmons are: 2.41 eV along a, none under 8 eV along b and none under 8 eV along c.", "Up to 8 eV, the mean ε₂ of the transitions between bands has local peaks of 3.1 at 1.2 eV, 0.81 at 3.8 eV and 1.3 at 6.0 eV. For light polarised along a, the ε₂ of the transitions between bands first reaches 1 at 0.45 eV. It stays under 1 from the plasmon up to 5.63 eV, which is a clear window of 3.22 eV.", "At 633 nm, by axis, ε is −1.8 + 1.4i along a, 2.8 + 0.95i along b and 2.0 + 3.1i along c. Depending on the polarisation, it reflects 54% along a, 8% along b and 16% along c, a contrast of 46 points.", "Between 0.5 and 5 eV, a small sphere of it in water absorbs with its most prominent peak at 1.71 eV, where its cross-section for each volume is 36 μm² per μm³ and ε is −2.9 + 1.9i for the polarisation that absorbs most. The sphere's plasmon needs ε₁ near −3.5 and a small ε₂.", "From 0.3 eV, the lowest energy that is looked at, to 2.22 eV the crystal is hyperbolic: ε₁ is negative for one polarisation and positive for another, and in both larger in size than ε₂. The loss matters least at 0.67 eV, where ε is −28 + 6.4i along a, 4.0 + 0.94i along b and 7.0 + 1.3i along c. Its upper end is set by the negative ε₁, and just beyond it ε is −0.67 + 0.68i along a.", "Its free electrons move almost only along one direction. Such a metal often opens a gap by a Peierls distortion, which needs a larger cell or less symmetry than the relaxation allows.", "The remaining notes are on the crystal's structure and ground state.", "By the formula's charges, there are holes on its Ag or its anions, which r²SCAN+rVV10 may spread too far. So the real crystal may have moments or a gap, as most other salts with such holes do in our calculations."]}, "run_times": {"this_property": ["r²SCAN+rVV10 single point with independent-particle optics (12 atoms, 200 k-points, 100-point k-mesh for the optics, 153 bands, k·p interpolation between the k-points): 28 s on 16 vCPUs (Intel Xeon)."]}}